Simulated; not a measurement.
{"formula": "Y4SnTeSe2", "space_group": "P2/m", "property": "relaxed structure and formation energy", "method": {"name": "r²SCAN+rVV10", "program": "dft"}, "notes": ["A learned potential took the relaxation's first steps, and DFT finished it. No distortion of lower symmetry was looked for, except any that an order of spins or orbitals brings, so the crystal may be unstable against one.", "The values with spin–orbit coupling rest on a further run, with no atom moved. All the others leave it out.", "The hull is built from a list of measured and predicted phases of these elements, in the same method. Most of those were relaxed by a learned potential and then loosely by DFT, which in a few left the potential's cell as it was.", "In our tests the cohesive energies of 22 transition metals missed by 0.4 eV per atom on average, and a compound carries its elements' errors in proportion.", "The states at the Fermi level are averaged over about 0.1 eV.", "A label such as Y1 counts that element's sites, in the structure's order.", "Our list of phases has no other structure of this formula, so none was compared."], "values": {"formation_energy_eV_per_atom": -1.666, "energy_above_hull_meV_per_atom": 26, "cohesive_energy_eV_per_atom": 5.26, "band_gap_eV": 0.0, "states_at_fermi_level_per_eV_per_atom": 0.34, "unenhanced_sommerfeld_coefficient_mJ_per_K2_per_mol_of_atoms": 0.8, "density_g_per_cm3": 5.93, "volume_Å3_per_atom": 26.59, "magnetic_order": "none", "formation_energy_with_spin_orbit_eV_per_atom": -1.664, "band_gap_with_spin_orbit_eV": 0.0, "states_at_fermi_level_with_spin_orbit_per_eV_per_atom": 0.34, "dimensions_of_bonding": 3, "is_polar": false, "nearest_neighbours_Å": {"Y–Se": 2.89, "Y–Sn": 2.99, "Y–Te": 3.07}, "neighbours": {"Y1": "3 Se (2 at 2.89 and 1 at 2.98 Å), 1 Sn at 2.99 Å and 2 Te at 3.08 Å", "Y2": "3 Se (1 at 2.90 and 2 at 2.97 Å), 2 Sn at 3.00 Å and 1 Te at 3.07 Å [YSe₃Te, with angles of 88, 90, 92 and 179°]", "Sn": "6 Y (2 at 2.99 and 4 at 3.00 Å) [octahedron, angles 87 to 93°]", "Te": "6 Y (2 at 3.07 and 4 at 3.08 Å)", "Se1": "6 Y (4 at 2.89 and 2 at 2.90 Å)", "Se2": "6 Y (4 at 2.97 and 2 at 2.98 Å)"}, "shortest_distances_of_other_pairs_Å": {"Y–Y": 3.95}, "lowest_mixture_of_other_formulas": [{"formula": "Y5Se6", "space_group": "C2/m", "share_of_atoms": 0.317, "formation_energy_eV_per_atom": -2.163, "structure_is_from": "Alexandria"}, {"formula": "Y5Sn3Se", "space_group": "P6_3/mcm", "share_of_atoms": 0.26, "formation_energy_eV_per_atom": -1.234, "structure_is_by_analogy": true}, {"formula": "Y3SnTe2", "space_group": "C2/c", "share_of_atoms": 0.231, "formation_energy_eV_per_atom": -1.426, "structure_is_from": "Alexandria"}, {"formula": "Y2TeSe", "space_group": "P6_3/mmc", "share_of_atoms": 0.192, "formation_energy_eV_per_atom": -1.85, "structure_is_by_analogy": true}], "energy_above_that_mixture_meV_per_atom": 26}, "structure": {"cell": {"a": 7.291, "b": 4.213, "c": 7.342, "beta": 109.42}, "sites": [["Y", "2m", 0.2669, 0, 0.7659], ["Y", "2n", 0.2598, 0.5, 0.2458], ["Sn", "1a", 0, 0, 0], ["Te", "1f", 0, 0.5, 0.5], ["Se", "1e", 0.5, 0.5, 0], ["Se", "1g", 0.5, 0, 0.5]], "relaxed_in": "r²SCAN+rVV10", "before_relaxation": {"source": "a calculated one from the Alexandria database", "space_group": "P2/m", "cell": {"a": 7.347, "b": 4.235, "c": 7.372, "beta": 109.39}, "sites": [["Y", "2m", 0.2689, 0, 0.766], ["Y", "2n", 0.2616, 0.5, 0.2476], ["Sn", "1a", 0, 0, 0], ["Te", "1f", 0, 0.5, 0.5], ["Se", "1e", 0.5, 0.5, 0], ["Se", "1g", 0.5, 0, 0.5]]}}, "notes_on_the_results": {"notes": ["Through its 2 Te and 3 Se, Y1 shares edges with 8 Y, and corners with 9 Y (Y–Se/Te–Y 90 to 180°). Through its 1 Te and 3 Se, Y2 shares edges with 5 Y, and corners with 10 Y (Y–Se/Te–Y 90 to 180°). That count leaves out Sn.", "The formation energy is relative to hcp Y (ferromagnetic in r²SCAN+rVV10, unlike the real metal; the moments lower that metal by about 40 meV per Y atom), grey Sn, trigonal Te and trigonal Se.", "No lower state came from starting with parallel spins."], "on_the_method": {"known_error": "On compounds with a large volume per atom in our tests, it missed measured formation enthalpies by 0.06 eV per atom and volumes by 1.7% on average. Its competing phases and elements may have used any of our builds. Put on one zero, their energies agreed within 0.13 meV per atom in nine of ten, but about one magnetic run in fifty ended in another state."}}, "run_times": {"relaxation_and_ground_state": ["The learned potential PET-MAD, first guess at the structure, which DFT may not use (8 atoms): 14 s on 4 vCPUs (AMD EPYC).", "r²SCAN+rVV10 single point, 2 runs (8 atoms): 11 s (144 k-points, light settings) and 18 s (48 k-points, spin-polarised) on 4 vCPUs (AMD EPYC).", "r²SCAN+rVV10 single point, 3 runs (8 atoms): from 8 s (144 k-points, spin-polarised, light settings) to 11 s (420 k-points) on 16 vCPUs (AMD EPYC), summing to 27 s.", "r²SCAN+rVV10 relaxation (8 atoms, 200 k-points, 4 steps): 12 s on 16 vCPUs (AMD EPYC).", "r²SCAN+rVV10 single point with band energies (8 atoms, 240 k-points, bands at 299 k-points): 11 s on 16 vCPUs (AMD EPYC).", "r²SCAN+rVV10 single point with density of states (8 atoms, 96 k-points, 768-point k-mesh for the density of states): 9 s on 16 vCPUs (AMD EPYC).", "r²SCAN+rVV10+SOC single point with density of states (8 atoms, 96 k-points, 768-point k-mesh for the density of states): 31 s on 16 vCPUs (AMD EPYC).", "Together these used 27 vCPU-minutes."]}}